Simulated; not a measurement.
{"formula": "La4SBr5", "space_group": "C2/m", "property": "orbital make-up of the electronic states", "method": {"name": "r²SCAN+rVV10, with Löwdin's projections of the states", "program": "our DFT code", "known_error": "In our tests on 61 crystals, our DFT code and VASP agreed within 0.05 eV on a centre and 1 point on a share nine times in ten, but another choice of orbitals often changes a share by 10 to 60% of itself, and typically moves a centre by 0.1 eV, or by 0.3 for an early metal's d and 0.7 for a metal's p."}, "notes": ["Our DFT code projects the states on free atoms' orbitals, made orthogonal by Löwdin's method, and our own script averages over energy, so counts and shares are approximate.", "A shell's centre is the mean energy of the middle 80% of its filled states, over all its element's atoms, and its marks are the means around their 10% and 90% points. Its count includes its share of the bonds, so a formally empty shell has one too.", "Energies are from the Fermi level, and states are counted down to −12 eV, or −17 for La 5d, S 3p and Br 4p. A shell may have gaps between its marks, so its centre is a mean and needn't be a level. Weight in a distant band can pull a mark far out, and the centre too.", "Densities of states are of both spins, and are converged to about 5%, except beside narrow peaks and in dips. Those at the Fermi level are averaged over about 0.1 eV, so beside a steep edge they take in its tail.", "The rest of the states lies in shells that aren't named, such as most elements' outer s, or in no orbital, as between the atoms. Most metals' empty p shells aren't projected on, so their neighbours' counts and shares take in part of that weight.", "The d shell of La is wide enough to take in part of the neighbours' states, so its weight in the filled states and at the Fermi level can be too high.", "The f shell of La is empty in the free atom, so its count is mixed in from other states, and its weight in the filled states and at the Fermi level depends much on the projection.", "These states are calculated without spin–orbit coupling, which would split Br 4p."], "values": {"filled_shells": {"La 5d": {"electrons_per_atom": 2.1, "centre_eV": -3.15, "lower_mark_eV": -7.1, "upper_mark_eV": -0.4}, "La 4f": {"electrons_per_atom": 0.2, "centre_eV": -2.75, "lower_mark_eV": -5.6, "upper_mark_eV": -0.2}, "S 3p": {"electrons_per_atom": 4.2, "centre_eV": -4.98, "lower_mark_eV": -5.9, "upper_mark_eV": -4.7}, "Br 4p": {"electrons_per_atom": 5.3, "centre_eV": -5.46, "lower_mark_eV": -6.3, "upper_mark_eV": -4.7}}, "states_at_the_fermi_level_per_eV_per_atom": 0.25, "mean_states_per_eV_per_atom_in_ranges_from_the_fermi_level": {"−1.5 to 0 eV": 0.33, "−0.3 to 0 eV": 0.25, "0 to 0.3 eV": 0.39, "0 to 1.5 eV": 1.77}, "shares_at_the_fermi_level_percent": {"La 5d": 73, "La 4f": 16, "Br 4p": 4, "S 3p": 1, "the rest": 7}, "states_at_the_fermi_level_per_eV_per_atom_of_its_element": {"La 5d": 0.45, "La 4f": 0.1, "S 3p": 0.016, "Br 4p": 0.018}}, "structure": {"cell": {"a": 18.558, "b": 4.082, "c": 8.613, "beta": 105.67}, "sites": [["La", "4i", 0.1539, 0, 0.0827], ["La", "4i", 0.5007, 0, 0.2246], ["S", "2a", 0, 0, 0], ["Br", "2c", 0, 0, 0.5], ["Br", "4i", 0.3296, 0, 0.1814], ["Br", "4i", 0.33, 0, 0.6469]], "relaxed_in": "r²SCAN+rVV10", "starting_structure": "a calculated one from the Alexandria database"}, "ground_state": {"method": "r²SCAN+rVV10", "program": "our DFT code", "energy_above_hull_meV_per_atom": 11, "magnetic_order": "none"}, "notes_on_the_results": {"notes": ["Within 1.5 eV of the Fermi level the density of states, per eV and atom and averaged over about 0.1 eV, is highest (7.38) at the upper end of that range. Within 1.5 eV of the Fermi level it is lowest (0.16) at the lower end of that range."]}, "run_times": {"this_property": ["Our DFT code, r²SCAN+rVV10 single point with density of states (10 atoms, 405 k-points, 2,312-point k-mesh for the density of states): 87 s on 16 vCPUs (Intel Xeon)."]}}